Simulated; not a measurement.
{"material": "amorphous La₂Si₂O₇", "defect": "O vacancy", "method": "These results are calculated by density functional theory, in the hybrid HSE06 unless a key names another functional. The film is modelled by 6 periodic cells, with no surface, which were chosen from 8 for a low energy, a wide gap and few dangling bonds. First the learned potential PET-MAD-S 1.6 quenched them from the melt at about 70 K/ps, with springs to keep hot anions from pairing. r²SCAN then aged each by keeping whichever of over 100 local disturbances lowered it, and r²SCAN+rVV10 relaxed it to zero stress. Plain r²SCAN then relaxed its atoms once more. Each site is a random O atom of a cell. The film only relaxes about the defect, and isn't melted or annealed with it. The search can move the defect by a bond or more, and to another place at each charge. Our plane-wave PAW DFT code relaxed each charge at fixed volume and spin, first in r²SCAN (500 eV) from distorted starts and from the neighbouring charges' structures, and then in HSE06 (450 eV) from the best of those, at Γ. Spin–orbit coupling and zero-point motion are left out. Charged cells have Kumagai and Oba's correction, and vertical levels that of Gake et al., both in our own code, with the film's dielectric constants from perturbation theory in r²SCAN, at Γ in one to three of its cells.", "known_error": "In our tests, mostly on vacancies, H and main-group guests in oxides and nitrides, a site's thermodynamic level in HSE06 moved by 0.05 eV in VASP at the same structures (root mean square), by 0.2 in a cell four times as large, and by 0.2 with 60% more starts, which moved a mean of six sites by 0.1. Most hardly moved, and a few by 1 eV or more. Those starts moved HSE06's vertical levels by 0.4 eV, and formation energies in both HSE06 and r²SCAN by 0.2, apart from two sites in Si₃N₄. Where we compared them, HSE06's gaps of such cells lay from about 1.5 eV under measured ones (SiO₂ and AlN) to about 1 over (Nb₂O₅), so whether a level near an edge is in a real film's gap isn't settled.", "check_against_measurements": "In HSE06, eleven vertical levels in amorphous oxides were 0.9 eV from measured absorption, photoemission and detrapping energies (root mean square), which misses our bar of 0.6, though an absorption also has the attraction that these leave out. The error in a change was 1.2 eV, against 2.1 for predicting none. HSE06's thermodynamic levels in two silicate glasses failed against redox potentials in melts: under 80% of pairs were in order, and changes were worse than predicting none. A melt compensates each charge and these cells don't, and the errors follow the defect's charge, by about 1 eV for each unit.", "definitions": "A level is the Fermi level at which two relaxed charges are equal in energy, whatever barrier lies between them. A vertical level keeps the atoms of its first charge, and has no attraction between electron and hole. Each method's edges are its own highest filled and lowest empty levels of the same cell with nothing added. They can be tail states, and they and the film's own traps can lie on the miscoordinated atoms that a fast quench leaves. U is the level at which a charge gains an electron less that at which it loses one. It is given only at sites where every carrier is on or beside the defect, so its mean needn't be the difference of the mean levels. A carrier counts as spread if under about half of it lies in a sphere of 15 atoms' volume. So small a cell can't hold a shallow, hydrogen-like state. A state with no unpaired electron is spin-restricted. Each method has its own state of each charge, which is the lowest that it found, except that one with a spread carrier has to be 0.7 eV lower to count, and one with a carrier trapped elsewhere 0.5 eV. Charges that weren't tried can be lower, as the film itself can trap further carriers. A bond is any contact within 0.45 Å of the covalent radii's sum that no third atom bridges at over 80°. Formation energies have the Fermi level at the method's own valence edge, and exchange atoms with O₂ molecules. They leave out what the glass itself gained, where undoing the defect shows a gain. That as first relaxed is of the vacancy where it was made, with no search. An atom's spin or share is that in its Voronoi cell.", "charges_tried": ["+2", "+1", "0", "−1", "−2"], "site": "5 of 6", "place_angstrom": [2.5, 3.5, 5.28], "bonds_of_the_O_that_was_there_in_r2scan": "Si at 1.57, La at 2.39, La at 2.89 Å", "the_host_cells_atoms_by_number_of_bonds_in_r2scan": {"La": {"7": 4, "8": 13, "9": 3}, "O": {"2": 2, "3": 37, "4": 31}, "Si": {"4": 20}}, "structure_before_relaxing_made_from_the_r2scan_host": {"lattice_angstrom": [[11.786, 0.058, 0.11], [0.051, 11.281, -0.24], [0.107, -0.241, 11.636]], "positions_angstrom": {"La1": [4.78, 4.21, 3.66], "La2": [4.64, 8.33, 8.77], "La3": [4.33, 10.48, 3.99], "La4": [0.31, 7.92, 4.21], "La5": [5.18, 3.74, 9.41], "La6": [7.48, 11.22, 8.01], "La7": [5.59, -0.11, 11.48], "La8": [0.71, 4.44, 2.29], "La9": [8.58, 6.7, 8.09], "La10": [9.68, 0.58, 11.57], "La11": [11.52, 8.8, 8.54], "La12": [2.45, 5.19, 6.98], "La13": [11.77, 4.0, 9.86], "La14": [10.41, 7.96, 0.88], "La15": [6.3, 6.34, 0.72], "La16": [2.99, 0.35, 8.51], "La17": [12.07, 11.17, 2.31], "La18": [8.87, 5.41, 3.88], "La19": [8.49, 3.2, 6.7], "La20": [7.99, 10.57, 2.6], "O21": [4.79, 10.36, 1.65], "O22": [6.49, 4.02, 1.76], "O23": [2.78, 7.4, 10.29], "O24": [6.23, 8.9, 3.96], "O25": [8.56, 5.87, 1.37], "O26": [8.06, 9.65, 6.59], "O27": [0.55, 6.13, 5.84], "O28": [2.44, 9.76, 0.33], "O29": [11.92, 0.78, 7.49], "O30": [6.97, 8.13, 9.32], "O31": [4.5, 5.45, 10.89], "O32": [4.48, 1.74, 5.13], "O33": [2.77, 1.44, 0.52], "O34": [9.53, 3.14, 4.54], "O35": [11.97, 8.89, 2.26], "O36": [10.41, 8.49, 6.34], "O37": [2.8, 3.29, 2.46], "O38": [3.59, 2.59, 7.53], "O39": [2.21, 9.66, 9.34], "O40": [0.2, 4.15, 7.41], "O41": [1.77, 1.69, 9.85], "O42": [11.02, 6.5, 8.27], "O43": [6.56, 6.21, 3.85], "O44": [0.2, 0.73, 0.2], "O45": [4.75, 5.94, 8.18], "O46": [3.5, 8.15, 1.96], "O47": [9.35, 1.18, 7.39], "O48": [9.44, 8.17, 9.94], "O49": [12.16, 8.43, 10.85], "O50": [7.64, 8.42, 0.37], "O51": [4.57, 5.13, 5.78], "O52": [6.71, 3.13, 4.75], "O53": [9.6, 1.11, 2.65], "O54": [2.24, 4.91, 9.64], "O55": [4.41, 5.82, 2.05], "O56": [9.76, 5.34, 6.28], "O57": [11.77, 2.39, 3.24], "O58": [9.77, 10.25, 0.97], "O59": [2.67, 7.62, 7.2], "O60": [8.24, 7.52, 5.2], "O61": [10.84, 5.45, 0.23], "O62": [4.05, 9.81, 6.74], "O63": [7.81, 10.37, 10.43], "O64": [10.66, 1.94, 9.59], "O65": [0.79, 3.28, 0.23], "O66": [5.9, 7.36, 6.23], "O67": [2.18, 6.11, 0.66], "O68": [10.77, 6.39, 3.15], "O69": [6.58, 1.52, 6.77], "O70": [6.47, 0.42, 4.32], "O71": [4.89, 1.89, 2.09], "O72": [7.13, 4.95, 10.31], "O73": [6.96, 5.07, 7.14], "O74": [2.68, 8.84, 4.7], "O75": [7.47, 2.58, 9.24], "O76": [2.68, 0.6, 3.01], "O77": [1.42, 9.88, 6.72], "O78": [9.9, 3.74, 2.1], "O79": [10.26, 10.76, 8.91], "O80": [7.21, 1.38, 1.05], "O81": [5.1, -0.34, 9.29], "O82": [2.03, 6.26, 3.23], "O83": [5.51, 2.39, 11.3], "O84": [0.24, 10.82, 4.57], "O85": [9.04, 3.42, 11.34], "O86": [2.29, 0.83, 6.03], "O87": [9.29, 4.47, 8.9], "O88": [9.38, 9.58, 4.1], "O89": [4.91, 8.66, 11.22], "Si90": [6.12, 2.6, 1.15], "Si91": [6.63, 7.56, 4.73], "Si92": [2.94, 5.83, 10.77], "Si93": [0.93, 11.26, 5.9], "Si94": [3.02, 6.6, 2.03], "Si95": [10.56, 0.88, 8.4], "Si96": [10.17, 2.49, 3.23], "Si97": [5.58, 5.83, 6.78], "Si98": [6.15, 1.7, 5.23], "Si99": [3.16, 2.26, 5.98], "Si100": [2.76, 8.93, 6.3], "Si101": [3.22, 1.8, 2.07], "Si102": [3.91, 9.25, 0.87], "Si103": [1.92, 8.78, 10.65], "Si104": [1.44, 1.59, 11.42], "Si105": [9.08, 8.95, 5.56], "Si106": [8.24, 3.81, 9.94], "Si107": [8.0, 8.72, 10.49], "Si108": [11.24, 5.53, 6.93], "Si109": [9.53, 4.71, 0.82]}}, "gap_in_hse06_ev": 5.53, "gap_in_r2scan_ev": 4.51, "levels": [{"charges": "+2/+1", "above_valence_edge_in_hse06_ev": 4.23, "below_conduction_edge_in_hse06_ev": 1.3, "above_valence_edge_in_r2scan_ev": 3.49}, {"charges": "+1/0", "above_valence_edge_in_hse06_ev": 2.52, "below_conduction_edge_in_hse06_ev": 3.01, "above_valence_edge_in_r2scan_ev": 2.0}, {"charges": "0/−1", "above_valence_edge_in_hse06_ev": 4.9, "below_conduction_edge_in_hse06_ev": 0.64, "above_valence_edge_in_r2scan_ev": 4.21}, {"charges": "−1/−2", "above_valence_edge_in_hse06_ev": 5.24, "below_conduction_edge_in_hse06_ev": 0.29, "above_valence_edge_in_r2scan_ev": 4.56}, {"charges": "+2/0", "above_valence_edge_in_hse06_ev": 3.38, "below_conduction_edge_in_hse06_ev": 2.15, "above_valence_edge_in_r2scan_ev": 2.74}], "vertical_levels": [{"from_charge": "+1", "to_charge": "+2", "above_valence_edge_in_hse06_ev": -0.16, "below_conduction_edge_in_hse06_ev": 5.69, "notes_on_hse06": ["Here it lies within the valence band."]}, {"from_charge": "+1", "to_charge": "0", "above_valence_edge_in_hse06_ev": 4.23, "below_conduction_edge_in_hse06_ev": 1.3}, {"from_charge": "0", "to_charge": "+1", "above_valence_edge_in_hse06_ev": 0.9, "below_conduction_edge_in_hse06_ev": 4.63}, {"from_charge": "−1", "to_charge": "0", "above_valence_edge_in_hse06_ev": 3.64, "below_conduction_edge_in_hse06_ev": 1.89}, {"from_charge": "−2", "to_charge": "−1", "above_valence_edge_in_hse06_ev": 2.98, "below_conduction_edge_in_hse06_ev": 2.55}], "u_by_charge_in_hse06_ev": {"+1": -1.71, "0": 2.37, "−1": 0.34}, "neutral_formation_energy_as_first_relaxed_in_hse06_ev": 4.99, "neutral_formation_energy_as_first_relaxed_in_r2scan_ev": 5.19, "states_in_hse06": [{"charge": "+2", "unpaired_electrons": 0, "lowest_of_the_charges_tried_at_fermi_levels": "below 3.38 eV", "formation_energy_in_hse06_ev": -1.77, "formation_energy_in_r2scan_ev": -0.29, "correction_included_in_hse06_ev": 0.26, "O_atoms_that_moved_over_1.2_angstrom_and_may_have_moved_the_defect": 2, "other_minima": [{"uncorrected_energy_over_this_in_hse06_ev": 2.45, "unpaired_electrons": 0}], "unpaired_electrons_tried_in_either_method": [0], "starts": {"HSE06": 2, "r²SCAN": 12}, "largest_force_ev_per_angstrom": 0.027, "relaxed_positions_of_atoms_that_moved_over_0.15_angstrom": {"La1": [5.04, 4.41, 3.67], "La3": [4.4, 10.18, 4.01], "La5": [5.06, 3.63, 9.7], "La8": [0.57, 4.59, 2.03], "La10": [9.94, 0.63, 11.53], "La13": [11.56, 4.25, 9.78], "La15": [6.27, 6.5, 0.57], "O24": [6.23, 8.75, 4.03], "O26": [8.18, 9.74, 6.55], "O28": [2.64, 9.87, 0.15], "O32": [4.53, 1.19, 5.38], "O33": [2.34, 2.47, 1.49], "O34": [9.4, 3.21, 4.46], "O37": [2.9, 2.74, 4.16], "O38": [3.12, 2.75, 7.0], "O41": [2.69, 1.56, 10.46], "O43": [6.63, 6.13, 4.05], "O44": [0.44, 0.93, 0.32], "O46": [3.35, 8.24, 2.01], "O47": [9.42, 1.34, 7.51], "O50": [7.81, 8.47, 0.34], "O52": [6.54, 2.97, 4.8], "O54": [2.13, 5.04, 9.6], "O57": [11.77, 2.64, 3.28], "O58": [9.97, 10.36, 0.92], "O60": [8.24, 7.5, 5.38], "O61": [10.72, 5.55, 0.23], "O64": [10.98, 1.98, 9.62], "O65": [0.75, 3.5, -0.1], "O69": [6.71, 1.41, 6.78], "O70": [6.57, 0.27, 4.31], "O71": [4.74, 2.14, 2.45], "O72": [6.99, 4.89, 10.36], "O74": [2.72, 8.65, 4.76], "O75": [7.32, 2.53, 9.35], "O76": [2.7, 0.34, 3.04], "O77": [1.32, 9.72, 6.64], "O80": [7.03, 1.26, 1.32], "O82": [2.04, 6.13, 3.16], "O83": [5.39, 2.23, 11.53], "O84": [0.06, 10.73, 4.56], "O86": [2.18, 0.64, 5.83], "O87": [9.13, 4.45, 8.87], "O88": [9.35, 9.41, 4.01], "O89": [5.03, 8.38, 11.35], "Si90": [6.01, 2.53, 1.36], "Si91": [6.64, 7.5, 4.89], "Si93": [0.84, 11.11, 5.86], "Si98": [6.17, 1.49, 5.26], "Si99": [3.12, 1.96, 5.62], "Si101": [3.15, 1.83, 2.73], "Si104": [1.64, 1.86, 11.67]}}, {"charge": "+1", "unpaired_electrons": 1, "carriers": "on or beside the defect", "formation_energy_in_hse06_ev": 2.46, "formation_energy_in_r2scan_ev": 3.2, "correction_included_in_hse06_ev": 0.06, "atoms_with_most_spin": [{"atom": "Si99", "spin": 0.63, "from_where_the_vacancy_was_made_angstrom": 1.6, "bonds": "O at 1.62, O at 1.63, O at 1.66 Å"}], "other_minima": [{"uncorrected_energy_over_this_in_hse06_ev": 0.05, "unpaired_electrons": 1}], "unpaired_electrons_tried_in_either_method": [1], "starts": {"HSE06": 2, "r²SCAN": 26}, "largest_force_ev_per_angstrom": 0.011, "relaxed_positions_of_atoms_that_moved_over_0.15_angstrom": {"La1": [5.03, 4.25, 3.59], "La3": [4.41, 10.28, 3.93], "La6": [7.55, 11.06, 7.83], "La7": [5.79, -0.24, 11.43], "La9": [8.65, 6.56, 8.06], "La10": [9.62, 0.53, 11.7], "La12": [2.44, 5.29, 7.13], "La17": [12.43, 11.29, 2.37], "La18": [9.05, 5.49, 3.89], "La20": [8.3, 10.65, 3.09], "O22": [6.46, 4.02, 1.58], "O26": [8.31, 10.14, 5.83], "O30": [7.08, 8.34, 8.91], "O32": [4.45, 1.92, 5.18], "O33": [2.5, 1.51, 0.94], "O35": [12.0, 9.05, 2.27], "O36": [10.33, 8.42, 6.49], "O37": [2.85, 3.35, 2.88], "O41": [1.94, 1.51, 10.06], "O43": [6.71, 6.12, 3.93], "O44": [0.09, 0.78, 0.31], "O47": [9.3, 1.24, 7.54], "O48": [9.49, 8.13, 9.76], "O50": [7.53, 8.25, -0.03], "O51": [4.44, 4.93, 5.8], "O55": [4.5, 5.93, 2.1], "O58": [9.4, 10.16, 1.09], "O60": [8.11, 7.51, 5.57], "O63": [7.92, 10.37, 10.27], "O66": [5.66, 7.25, 6.13], "O68": [10.95, 6.33, 3.06], "O70": [6.32, 0.37, 4.35], "O76": [2.83, 0.62, 3.27], "O83": [5.38, 2.23, 11.29], "O84": [0.19, 10.97, 4.6], "O88": [9.61, 8.86, 3.93], "Si97": [5.49, 5.72, 6.74], "Si101": [3.24, 1.88, 2.35], "Si105": [9.15, 8.83, 5.48], "Si107": [8.04, 8.71, 10.22]}}, {"charge": "0", "unpaired_electrons": 0, "carriers": "on or beside the defect", "lowest_of_the_charges_tried_at_fermi_levels": "above 3.38 eV and below 4.90 eV", "formation_energy_in_hse06_ev": 4.99, "formation_energy_in_r2scan_ev": 5.19, "unpaired_electrons_tried_in_either_method": [0, 2], "starts": {"HSE06": 3, "r²SCAN": 27}, "largest_force_ev_per_angstrom": 0.034, "relaxed_positions_of_atoms_that_moved_over_0.15_angstrom": {"La4": [0.48, 7.82, 4.14], "La6": [7.52, 11.02, 7.98], "La9": [8.44, 6.61, 8.24], "O26": [8.43, 9.07, 7.1], "O30": [6.9, 8.05, 9.44], "O36": [10.7, 8.54, 6.0], "O38": [3.71, 2.65, 7.64], "O39": [2.39, 9.69, 9.39], "O42": [10.88, 6.59, 8.14], "O59": [2.47, 7.64, 7.24], "O60": [8.38, 7.67, 4.93], "O66": [6.12, 7.26, 6.21], "O68": [10.89, 6.33, 3.05], "O69": [6.6, 1.34, 6.77], "O73": [6.81, 4.91, 7.22], "O84": [0.34, 10.94, 4.59], "O86": [2.32, 0.9, 6.18], "O88": [9.03, 10.17, 4.63], "Si99": [3.11, 2.45, 6.06], "Si105": [9.19, 8.96, 5.66]}}, {"charge": "−1", "unpaired_electrons": 1, "carriers": "on or beside the defect", "lowest_of_the_charges_tried_at_fermi_levels": "above 4.90 eV and below 5.24 eV", "formation_energy_in_hse06_ev": 9.88, "formation_energy_in_r2scan_ev": 9.4, "correction_included_in_hse06_ev": 0.15, "O_atoms_that_moved_over_1.2_angstrom_and_may_have_moved_the_defect": 2, "atoms_with_most_spin": [{"atom": "La20", "spin": 0.24, "from_where_the_vacancy_was_made_angstrom": 7.4, "bonds": "O at 2.33, O at 2.37, O at 2.45, O at 2.47, O at 2.84 Å"}, {"atom": "La14", "spin": 0.2, "from_where_the_vacancy_was_made_angstrom": 7.5, "bonds": "O at 2.29, O at 2.34, O at 2.69, O at 2.70, O at 2.73, O at 2.77, O at 2.86, O at 2.89 Å"}, {"atom": "O60", "spin": 0.11, "from_where_the_vacancy_was_made_angstrom": 7.1, "bonds": "Si at 1.67, Si at 1.68, La at 2.57 Å"}], "other_minima": [{"uncorrected_energy_over_this_in_hse06_ev": -0.11, "unpaired_electrons": 1, "carriers": "some trapped elsewhere in the film"}, {"uncorrected_energy_over_this_in_hse06_ev": 0.14, "unpaired_electrons": 1}], "unpaired_electrons_tried_in_either_method": [1], "starts": {"HSE06": 3, "r²SCAN": 28}, "largest_force_ev_per_angstrom": 0.039, "relaxed_positions_of_atoms_that_moved_over_0.15_angstrom": {"La1": [4.96, 4.24, 3.57], "La4": [0.5, 7.87, 4.12], "La6": [7.65, 11.05, 7.9], "La7": [5.69, -0.24, 11.46], "La9": [8.43, 6.52, 8.29], "La11": [11.2, 8.84, 8.45], "La15": [6.35, 6.39, 0.56], "La16": [3.24, 0.35, 8.49], "La17": [12.22, 11.26, 2.35], "La18": [9.07, 5.62, 3.84], "La20": [8.19, 10.51, 2.95], "O22": [6.43, 4.02, 1.57], "O26": [8.71, 8.9, 7.46], "O30": [6.9, 7.92, 9.54], "O33": [2.68, 1.46, 0.68], "O36": [10.72, 8.56, 5.94], "O37": [2.86, 3.34, 2.63], "O38": [3.73, 2.63, 7.61], "O39": [2.57, 9.67, 9.34], "O41": [1.89, 1.47, 9.89], "O42": [10.89, 6.55, 8.2], "O43": [6.69, 6.15, 3.97], "O47": [9.34, 1.29, 7.5], "O48": [9.41, 8.04, 10.11], "O49": [12.15, 8.62, 10.63], "O55": [4.57, 5.96, 2.04], "O68": [11.02, 6.31, 3.0], "O69": [6.66, 1.34, 6.71], "O70": [6.34, 0.38, 4.22], "O73": [6.82, 4.89, 7.18], "O79": [10.15, 10.86, 8.98], "O81": [5.35, -0.46, 9.23], "O82": [2.16, 6.16, 3.22], "O83": [5.39, 2.27, 11.23], "O86": [2.32, 0.85, 6.2], "O87": [9.32, 4.31, 8.85], "O88": [8.69, 10.29, 5.22], "Si99": [3.12, 2.4, 6.04], "Si105": [9.16, 8.92, 5.88]}}, {"charge": "−2", "unpaired_electrons": 0, "carriers": "on or beside the defect", "lowest_of_the_charges_tried_at_fermi_levels": "above 5.24 eV", "formation_energy_in_hse06_ev": 15.12, "formation_energy_in_r2scan_ev": 13.96, "correction_included_in_hse06_ev": 0.59, "O_atoms_that_moved_over_1.2_angstrom_and_may_have_moved_the_defect": 1, "shortest_new_or_shortened_unbridged_contacts_between_the_films_cations": ["Si98–Si99 at 2.32 Å", "La3–Si99 at 3.23 Å"], "other_minima": [{"uncorrected_energy_over_this_in_hse06_ev": 0.23, "unpaired_electrons": 0}], "unpaired_electrons_tried_in_either_method": [0], "starts": {"HSE06": 2, "r²SCAN": 48}, "largest_force_ev_per_angstrom": 0.042, "relaxed_positions_of_atoms_that_moved_over_0.15_angstrom": {"La3": [4.16, 10.68, 4.25], "La9": [8.68, 6.83, 7.97], "La12": [2.63, 4.92, 6.91], "La16": [3.09, 0.39, 8.22], "La19": [8.76, 3.24, 6.76], "La20": [7.82, 10.75, 2.75], "O24": [6.21, 9.1, 4.03], "O26": [8.04, 9.46, 6.88], "O27": [0.74, 6.06, 5.81], "O29": [11.85, 0.05, 7.61], "O32": [3.1, 3.2, 5.32], "O34": [9.81, 3.21, 4.62], "O38": [4.06, 2.8, 7.71], "O41": [1.88, 1.54, 9.81], "O42": [11.16, 6.57, 8.25], "O43": [6.57, 6.41, 3.66], "O45": [5.02, 5.89, 8.17], "O46": [3.61, 8.0, 1.75], "O47": [9.5, 1.12, 7.32], "O51": [4.71, 5.22, 5.72], "O52": [7.1, 3.34, 4.68], "O55": [4.37, 5.67, 2.04], "O56": [9.91, 5.44, 6.28], "O59": [2.97, 7.28, 7.13], "O60": [8.27, 7.64, 5.06], "O62": [3.95, 9.62, 6.83], "O64": [10.88, 1.97, 9.42], "O69": [6.96, 1.66, 6.69], "O70": [6.3, 0.72, 4.3], "O72": [7.19, 4.91, 10.45], "O73": [7.2, 5.2, 6.96], "O74": [2.85, 8.64, 4.65], "O77": [1.25, 9.17, 6.55], "O79": [10.05, 10.85, 9.09], "O81": [5.19, -0.28, 9.17], "O84": [0.1, 10.41, 4.53], "O86": [2.16, 0.18, 6.01], "O88": [9.12, 9.99, 4.39], "O89": [4.83, 8.85, 11.12], "Si91": [6.63, 7.69, 4.65], "Si93": [0.85, 10.67, 5.89], "Si97": [5.75, 5.87, 6.73], "Si98": [6.29, 2.04, 5.26], "Si99": [4.14, 2.19, 6.11], "Si100": [2.82, 8.6, 6.25], "Si108": [11.39, 5.6, 6.94]}}]}